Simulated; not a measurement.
{"formula": "Sc2ZrRu5B2", "space_group": "P4/mbm", "property": "relaxed structure and formation energy", "method": {"name": "r²SCAN", "program": "dft", "known_error": "On alloys and other crystals with few anions or none in our tests, it missed measured formation enthalpies by 0.05 eV per atom and volumes by 1.5% on average. Its competing phases and elements may have used any of our builds. Put on one zero, their energies agreed within 0.13 meV per atom in nine of ten, but about one magnetic run in fifty ended in another state."}, "notes": ["A learned potential took the relaxation's first steps, and DFT finished it. No distortion of lower symmetry was looked for, except any that an order of spins or orbitals brings, so the crystal may be unstable against one.", "The hull is built from a list of measured and predicted phases of these elements, in the same method. Most of those were relaxed by a learned potential and then loosely by DFT, which in a few left the potential's cell as it was.", "In our tests the cohesive energies of 22 transition metals missed by 0.4 eV per atom on average, and a compound carries its elements' errors in proportion.", "The states at the Fermi level are averaged over about 0.1 eV.", "A label such as Ru1 counts that element's sites, in the structure's order.", "Our list of phases has no other structure of this formula, so none was compared."], "structure": {"cell": {"a": 9.495, "c": 3.084}, "sites": [["Sc", "4g", 0.1737, 0.6737, 0], ["Zr", "2a", 0, 0, 0], ["Ru", "2c", 0, 0.5, 0.5], ["Ru", "8j", 0.0735, 0.2205, 0.5], ["B", "4g", 0.3784, 0.8784, 0]], "relaxed_in": "r²SCAN", "before_relaxation": {"source": "a calculated one from the Alexandria database", "space_group": "P4/mbm", "cell": {"a": 9.563, "c": 3.108}, "sites": [["Sc", "4g", 0.1742, 0.6742, 0], ["Zr", "2a", 0, 0, 0], ["Ru", "2c", 0, 0.5, 0.5], ["Ru", "8j", 0.0732, 0.2212, 0.5], ["B", "4g", 0.3782, 0.8782, 0]]}}, "values": {"formation_energy_eV_per_atom": -0.587, "energy_above_hull_meV_per_atom": 71, "cohesive_energy_eV_per_atom": 6.35, "band_gap_eV": 0.0, "states_at_fermi_level_per_eV_per_atom": 0.65, "unenhanced_sommerfeld_coefficient_mJ_per_K2_per_mol_of_atoms": 1.54, "density_g_per_cm3": 8.46, "volume_Å3_per_atom": 13.9, "magnetic_order": "none", "dimensions_of_bonding": 3, "is_polar": false, "nearest_neighbours_Å": {"Ru–B": 2.2, "Zr–Ru": 2.69, "Sc–B": 2.75}, "neighbours": {"Sc": "3 B (1 at 2.75 and 2 at 2.85 Å), 10 Ru (2 at 2.80, 4 at 2.89 and 4 at 2.98 Å), 2 Sc at 3.08 Å and 2 Zr at 3.51 Å", "Zr": "8 Ru at 2.69 Å, 2 Zr at 3.08 Å and 4 Sc at 3.51 Å", "Ru1": "4 B at 2.25 Å, 6 Ru (4 at 2.74 and 2 at 3.08 Å) and 4 Sc at 2.80 Å", "Ru2": "2 B at 2.20 Å (89° apart), 2 Zr at 2.69 Å, 6 Ru at 2.74 to 3.12 Å and 4 Sc (2 at 2.89 and 2 at 2.98 Å)", "B": "6 Ru (4 at 2.20 and 2 at 2.25 Å) and 3 Sc (1 at 2.75 and 2 at 2.85 Å)"}, "lowest_mixture_of_other_formulas": [{"formula": "Sc2Ru5B4", "space_group": "Pbam", "share_of_atoms": 0.55, "formation_energy_eV_per_atom": -0.683, "structure_is_from": "the Materials Project"}, {"formula": "ScZrRu2", "space_group": "Fm-3m", "share_of_atoms": 0.4, "formation_energy_eV_per_atom": -0.706, "structure_is_from": "the Materials Project"}, {"formula": "Ru", "share_of_atoms": 0.05}], "energy_above_that_mixture_meV_per_atom": 71}, "notes_on_the_results": {"notes": ["The formation energy is relative to hcp Sc (ferromagnetic in r²SCAN, unlike the real metal; the moments lower that metal by about 40 meV per Sc atom), ω-Zr (lower in r²SCAN than its usual form), hcp Ru and α-rhombohedral B.", "No lower state came from starting with parallel or opposed spins."]}, "run_times": {"relaxation_and_ground_state": ["The learned potential PET-MAD, first guess at the structure, which DFT may not use (20 atoms): 8 s on 4 vCPUs (AMD EPYC).", "r²SCAN single point, 7 runs (20 atoms): from 13 s (112 k-points, light settings) to 40 s (112 k-points, spin-polarised, light settings) on 4 vCPUs (Intel Xeon), summing to 3.2 min.", "r²SCAN single point, 6 runs: from 8 s (20 atoms, 112 k-points, spin-polarised, light settings) to 43 s (40 atoms, 72 k-points, spin-polarised, light settings) on 16 vCPUs, summing to 2.0 min.", "r²SCAN relaxation (20 atoms, 144 k-points, 5 steps): 16 s on 16 vCPUs (Intel Xeon).", "r²SCAN single point with band energies (20 atoms, 162 k-points, bands at 108 k-points): 38 s on 16 vCPUs (Intel Xeon).", "Together these used 60 vCPU-minutes."]}}